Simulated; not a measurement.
{"formula": "Sr2NiRhO6", "space_group": "I4/m", "property": "lattice thermal conductivity", "of": {"temperature_K": 300}, "method": {"name": "the phonons' Boltzmann equation with three-phonon, four-phonon and isotope scattering but none by spins, and wave-like tunnelling between branches, on forces from r²SCAN+U", "program": "The DFT code, phono3py 4.13 and FourPhonon 1.3, with our own scripts for the force constants", "known_error": "In our test of r²SCAN near 300 K on 7 crystals with such strongly damped phonons, it was typically a factor of 1.4 from the measured value, and mostly too low. None of those was a metal or a magnet, or held hydrogen."}, "notes": ["The crystal is taken as perfectly ordered, and any mixing of its elements on one kind of site, as in a solid solution, would usually lower the conductivity, and greatly if their masses differ widely.", "The conductivity is a mean over directions, for the perfect lattice as it is at 0 K, whether or not that survives to this temperature.", "The force constants were fitted to the forces in 32 randomly displaced supercells, with Born charges found by perturbation theory with PBEsol+U, on the crystal as relaxed in that, with a U of 6.2 eV on Ni and 3.5 eV on Rh.", "The strongest bonds set the cubic forces' share, which says little of a loosely held atom.", "The carriers' medians are weighted by the heat that each mode carries, and that of the free path needn't be the product of the other two. These medians follow whichever modes still carry the heat, so more scattering can raise them.", "Branches are counted from the lowest at each wavevector.", "The phonons' mesh has 810 wavevectors, and a listed mode's share of the heat is that of all its equivalent wavevectors together. The modes nearest Γ also stand for the longer waves that the mesh misses, so their shares, and those of the lowest frequencies, depend on the mesh. The four-phonon rates are sampled at random, so the lifetime and share of a mode that is scattered mostly that way can be far off.", "Tunnelling between branches is in the conductivity, and is left out of the shares of the heat and of the medians.", "An element's sites are numbered in the order in which the structure lists them.", "The heat capacity and the diffusivity too are the vibrations' alone.", "Wavevectors q are in the reciprocal axes of the conventional cell.", "The remaining notes are on the crystal's structure and ground state.", "r²SCAN+U can choose the wrong magnetic order, or give one to a crystal that really has none."], "caution": "Some of these results are doubtful; see the notes after them.", "values": {"conductivity_W_per_m_K": 2.2, "conductivity_by_axis_W_per_m_K": {"a": 2.1, "b": 2.1, "c": 2.5}, "isotopically_pure_conductivity_W_per_m_K": 2.2, "conductivity_in_100_nm_grains_W_per_m_K": 2.1, "conductivity_by_axis_within_one_100_nm_grain_W_per_m_K": {"a": 1.9, "b": 1.9, "c": 2.3}, "frequency_below_which_heat_is_carried_in_100_nm_grains_cm-1": {"50%": 98, "90%": 379}, "percent_of_heat_by_the_lowest_three_branches_in_100_nm_grains": 49, "lattice_thermal_diffusivity_mm2_per_s": 0.79, "isochoric_heat_capacity_MJ_per_m3_K": 2.82, "heat_carriers": {"median_free_path_nm": 2.8, "median_speed_km_per_s": 2.4, "median_lifetime_ps": 1.5, "percent_of_heat_capacity_that_carries_half_the_heat": 4.4}, "frequency_below_which_heat_is_carried_cm-1": {"50%": 88, "90%": 364}, "percent_of_heat_by_frequency_cm-1": {"0 to 100": 55, "100 to 200": 25, "200 to 300": 8, "300 to 400": 3, "400 to 500": 1, "500 to 600": 7, "over 600": 1}, "percent_of_heat_by_branch": {"1": 14, "2": 24, "3": 15, "4": 4, "5": 3, "6": 2, "7 to 30": 37}, "modes_that_carry_the_most_heat": [{"branch": 3, "at": "q = (1/9, 0, 0)", "equivalent_wavevectors": 4, "frequency_cm-1": 42, "speed_km_per_s": 6.1, "lifetime_ps": 7.5, "percent_of_heat": 4.5}, {"branch": 2, "at": "q = (1/9, 0, 0)", "equivalent_wavevectors": 4, "frequency_cm-1": 23, "speed_km_per_s": 3.3, "lifetime_ps": 20, "percent_of_heat": 3.4}, {"branch": 3, "at": "q = (1/9, 1/9, 0)", "equivalent_wavevectors": 4, "frequency_cm-1": 58, "speed_km_per_s": 5.8, "lifetime_ps": 5.8, "percent_of_heat": 2.8}, {"branch": 3, "at": "q = (0, 0, 1/5)", "equivalent_wavevectors": 2, "frequency_cm-1": 51, "speed_km_per_s": 5.8, "lifetime_ps": 7.9, "percent_of_heat": 2.8}, {"branch": 2, "at": "q = (1/9, 1/9, 0)", "equivalent_wavevectors": 4, "frequency_cm-1": 33, "speed_km_per_s": 3.4, "lifetime_ps": 12, "percent_of_heat": 1.9}, {"branch": 2, "at": "q = (1/9, 0, 1/5)", "equivalent_wavevectors": 8, "frequency_cm-1": 34, "speed_km_per_s": 3.0, "lifetime_ps": 5.9, "percent_of_heat": 1.8}, {"branch": 2, "at": "q = (1/9, 1/9, 1/5)", "equivalent_wavevectors": 8, "frequency_cm-1": 42, "speed_km_per_s": 3.2, "lifetime_ps": 5.8, "percent_of_heat": 1.7}, {"branch": 1, "at": "q = (1/9, 0, 1/5)", "equivalent_wavevectors": 8, "frequency_cm-1": 33, "speed_km_per_s": 2.9, "lifetime_ps": 5.2, "percent_of_heat": 1.5}], "heat_capacity_weighted_anharmonic_linewidth_percent_of_frequency": 4.5, "cubic_forces_at_classical_thermal_displacements_percent_of_harmonic": 17, "four_phonon_percent_of_heat_carrying_phonons_scattering": 20, "tunnelling_percent_of_conductivity": 19}, "structure": {"cell": {"a": 5.5, "c": 7.932}, "sites": [["Sr", "4d", 0, 0.5, 0.25], ["Ni", "2a", 0, 0, 0], ["Rh", "2b", 0, 0, 0.5], ["O", "4e", 0, 0, 0.257], ["O", "8h", 0.2156, 0.2962, 0]], "relaxed_in": "r²SCAN+U (U = 2.4 eV on Ni)", "starting_structure": "a calculated one from the Alexandria database"}, "ground_state": {"method": "r²SCAN+U", "program": "dft", "energy_above_hull_meV_per_atom": 0, "magnetic_order": "antiferromagnetic"}, "notes_on_the_results": {"notes": ["The forces are those of the antiferromagnetic state that was calculated, at 0 K. Its spins then have less symmetry than the crystal, so the fit averages the force constants over their domains, and misses the harmonic forces by 4.8%. Heat that the spins carry is left out, and so is their scattering of phonons. That scattering would lower the lattice's part, above all where the spins are disordered. In our test at 300 K, MnF₂, MnO and MnTe, and NiO and Fe₂O₃ with a U, came out at 0.7 to 1.4 times their measured conductivities, but Cr₂O₃ at 3.4 times.", "The conductivity would be 25% higher without four-phonon scattering, and 2% lower in the relaxation-time approximation.", "Our own correction for the longest sound waves, which phono3py's mesh samples poorly, gives 7% of the conductivity.", "The grains' walls are taken to scatter every phonon. The conductivity in grains includes 0.43 W/(m K) of tunnelling, which was calculated again with the walls' scattering added to the modes' widths. The values by axis within one grain include tunnelling.", "Tunnelling isn't calculated again for the mean values without four-phonon scattering and with one isotope of each element, but is held at 0.43 W/(m K).", "By the fitted force constants, the lowest optical mode at Γ is 60 cm⁻¹, with 93% of its kinetic energy on O (50% on O1 and 43% on O2); and the lowest mode of the waves that double the cell, at q = (1/2, 1/2, 0), is 39 cm⁻¹, with 68% of its kinetic energy on O (35% on O2 and 33% on O1) and 32% on Sr. Under 40 cm⁻¹ the fit can be off by tens of cm⁻¹, and can hide a weak instability. A mode can be low because its atoms are heavy, so these shares needn't show which atom is held most loosely.", "At 300 K its phonons are strongly damped. Heat then also shifts their frequencies, which is left out, and can change the value by a third or more.", "A separate calculation of its harmonic spectrum, by frozen waves, found no imaginary mode at its own wavevectors.", "The remaining notes are on the crystal's structure and ground state.", "In its magnetic order, a distortion shifts atoms by up to 0.04 Å, which is averaged out in the structure that is given.", "The crystal has moments on Rh, which has no U, and in our tests on such compounds the gap in r²SCAN+U was typically a third of HSE06's.", "The ground state leaves out spin–orbit coupling, which is strong on Rh, and can change or remove the moments, and with them the order and any gap."]}, "run_times": {"this_property": ["Drawing of randomly displaced supercells: 3 s on 4 vCPUs (AMD EPYC).", "r²SCAN+U single point, 36 runs (spin-polarised): from 71 s (120 atoms, 6 k-points) to 9.3 min (200 atoms, 9 k-points) on 16 vCPUs (AMD EPYC), summing to 90 min.", "PBEsol+U single point, 8 runs (40 atoms, spin-polarised): from 9 s (24 k-points) to 32 s (96 k-points) on 16 vCPUs (AMD EPYC), summing to 2.0 min.", "PBEsol+U search for the lowest filling of the orbitals (40 atoms, 6 k-points, spin-polarised, light settings): 55 s on 4 vCPUs (AMD EPYC).", "PBEsol+U relaxation (40 atoms, 54 k-points, spin-polarised, 7 steps): 49 s on 16 vCPUs (AMD EPYC).", "PBEsol+U single point with band energies, 3 runs (40 atoms, 90 k-points, spin-polarised): from 28 s (bands at 15 k-points) to 86 s (bands at 105 k-points) on 16 vCPUs (AMD EPYC), summing to 2.9 min.", "PBEsol+U DFPT permittivity and Born charges with their ground state (40 atoms, 90 k-points, further k-points of its own for the field's response, spin-polarised): 11 min on 16 vCPUs (AMD EPYC).", "phono3py and FourPhonon, phonon Boltzmann transport with three-phonon scattering and randomly sampled four-phonon processes, after a fit of force constants to given forces (10 atoms, 810 three-phonon q-points): 3.3 min on 16 vCPUs (Intel Xeon).", "Together these used 29 vCPU-hours."]}}